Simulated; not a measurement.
{"formula": "Ba2Sr3CaS6", "space_group": "C2/m", "property": "large polarons", "method": {"name": "r²SCAN+rVV10, by Fröhlich's model and Feynman's solution of it, from the band masses, the Born charges and the vibrations at Γ, with the response to a field in r²SCAN", "program": "dft", "known_error": "In our tests on six simple semiconductors and halides, the electrons' coupling lay within 20% of the value that follows from measurements in five (listed by Devreese, arXiv:cond-mat/0004497) and was half of it in CuCl (whose measured phonon we took from memory), and holes, edges of d or f bands and compounds of Pb, Bi or Po weren't tested."}, "notes": ["Masses are in electron masses, at the polar phonons' energy from each band edge, and α is the Fröhlich coupling. The model leaves out short-range forces, which can trap a carrier whatever its α.", "Here k is in the reciprocal vectors of the cell that is given.", "The remaining notes are on the crystal's structure and ground state.", "The gap in r²SCAN+rVV10 is typically 20 to 30% too narrow, by our tests."], "caution": "Some of these results are doubtful; see the notes after them.", "structure": {"cell": {"a": 7.473, "b": 12.942, "c": 7.46, "beta": 109.53}, "sites": [["Ba", "4g", 0, 0.1667, 0], ["Sr", "2c", 0, 0, 0.5], ["Sr", "4h", 0, 0.3332, 0.5], ["Ca", "2b", 0, 0.5, 0], ["S", "4i", 0.2681, 0, 0.2525], ["S", "8j", 0.2442, 0.3412, 0.2561]], "relaxed_in": "r²SCAN+rVV10", "starting_structure": "a calculated one from the Alexandria database"}, "values": {"electron_frohlich_coupling": null, "electron_polaron_binding_meV": null, "electron_polaron_mass_m_e": null, "hole_frohlich_coupling": 2.76, "hole_polaron_binding_meV": 98, "hole_polaron_mass_m_e": 1.7, "mean_longitudinal_polar_phonon_meV": 34}, "ground_state": {"method": "r²SCAN+rVV10", "program": "dft", "energy_above_hull_meV_per_atom": 36, "magnetic_order": "none"}, "notes_on_the_results": {"notes": ["ε∞ is 4.41 and ε₀ is 12.1, and 1/ε∞ − 1/ε₀, as a mean over directions, is 0.144. The longitudinal polar modes that screen most lie between 23 and 36 meV.", "Electrons, at the zone-boundary point k = (0, 1, 0): the conductivity mass is 0.43, and α uses ⟨√m⟩² = 0.47. Summed over the polar modes, α is 1.98, and with a mean phonon of 34 meV the length √(ħ/2mω) is 15.5 Å. The polaron is bound by 69.3 meV, and its mass is 0.66. With the band's anisotropy, the coupling is taken to add to the polaron's mass as α = 2.20 would in a round band. By direction and band, the masses run from about 0.32 to 1.2 or more, so one mass stands for them only roughly. None of these numbers for the electrons counts as a value, since in r²SCAN+rVV10 another valley at the zone-boundary point k = (0.5, 0.5, −0.5), or a flat stretch of the band, lies within 0.05 eV of their edge, and the model leaves that out.", "Holes, at Γ: the conductivity mass is 0.94, and α uses ⟨√m⟩² = 0.91, over 3 bands. Summed over the polar modes, α is 2.76, and with a mean phonon of 34 meV the length √(ħ/2mω) is 11.1 Å. The polaron is bound by 97.7 meV, and its mass is 1.7. The bands' mixing, which is left out, would make the polaron heavier. By direction and band, the masses run from about 0.27 to 2.0 or more, so one mass stands for them only roughly."]}, "run_times": {"this_property": ["r²SCAN+rVV10 finite-difference Γ-point phonons with their ground state (12 atoms, 60 k-points): 95 s on 16 vCPUs (AMD EPYC).", "r²SCAN DFPT permittivity and Born charges with their ground state (12 atoms, 60 k-points, further k-points of its own for the field's response): 24 s on 16 vCPUs (AMD EPYC).", "r²SCAN+rVV10 single point with band energies, 2 runs (12 atoms, 3×3×3 k-mesh, bands at 105 k-points): 9 to 11 s each on 16 vCPUs (AMD EPYC).", "r²SCAN+rVV10 single point with band energies, 2 runs (12 atoms, 3×3×3 k-mesh, bands at 8 k-points): 8 to 9 s each on 4 vCPUs (AMD EPYC).", "Together these used 38 vCPU-minutes."]}}